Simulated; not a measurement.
{"formula": "Rb2GaNpBr6", "space_group": "P2_1/c", "property": "relaxed structure and formation energy", "method": {"name": "r²SCAN+U (U = 1 eV on Np)", "program": "dft", "known_error": "On 18 oxides and halides of Np and Pu in our tests, each left out of the fit of its elements' energies, it missed measured formation enthalpies by 0.04 eV per atom on average, but, partly against estimated enthalpies, it put some halides 0.05 to 0.27 too low."}, "notes": ["A learned potential took the relaxation's first steps, and DFT finished it. No distortion of lower symmetry was looked for, except any that an order of spins or orbitals brings, so the crystal may be unstable against one.", "The values with spin–orbit coupling rest on a further run, with no atom moved and the spins started along c. All the others leave it out.", "The hull is built from a list of measured and predicted phases of these elements, in the same method. Most of those were relaxed by a learned potential and then loosely by DFT, which in a few left the potential's cell as it was.", "The energies of the metals with a U, and of O₂, F₂ and Cl₂, each have a shift that is fitted to measured formation enthalpies.", "In our tests on halides, partly against estimated enthalpies, the method favoured trivalent Np too much, by up to 0.25 eV per atom, which bears on the energy above the hull.", "A label such as Br1 counts that element's sites, in the structure's order.", "Our list of phases has no other structure of this formula, so none was compared.", "The moments on neptunium are the spins alone, without the orbital moment, which opposes the spin and is usually as large or larger. The real moments on neptunium, and their order, may be quite different, or they may vanish.", "Neptunium has no stable isotope, so this crystal is radioactive.", "The formation energy isn't corrected for spin–orbit coupling.", "In our tests on NpO₂ and PuO₂, the gap in r²SCAN+U was 0.9 to 1.4 eV too narrow (against the measured gaps in McCleskey et al., J. Appl. Phys. 113, 013515, 2013).", "r²SCAN+U can choose the wrong magnetic order, or give one to a crystal that really has none."], "caution": "Some of these results are doubtful; see the notes after them.", "structure": {"cell": {"a": 7.813, "b": 8.479, "c": 13.677, "beta": 123.57}, "sites": [["Rb", "4e", 0.2182, 0.0819, 0.7501], ["Ga", "2a", 0, 0, 0], ["Np", "2d", 0.5, 0, 0.5], ["Br", "4e", 0.1451, 0.1851, 0.4479], ["Br", "4e", 0.2707, 0.7068, 0.4485], ["Br", "4e", 0.3638, 0.0325, 0.2562]], "relaxed_in": "r²SCAN+U (U = 1 eV on Np)", "before_relaxation": {"source": "a calculated one from the Alexandria database", "space_group": "P2_1/c", "cell": {"a": 7.976, "b": 8.47, "c": 13.942, "beta": 124.36}, "sites": [["Rb", "4e", 0.2249, 0.0733, 0.7503], ["Ga", "2a", 0, 0, 0], ["Np", "2d", 0.5, 0, 0.5], ["Br", "4e", 0.1554, 0.1898, 0.4482], ["Br", "4e", 0.2668, 0.7118, 0.4495], ["Br", "4e", 0.3608, 0.0314, 0.259]]}}, "values": {"formation_energy_eV_per_atom": -1.709, "energy_above_hull_meV_per_atom": 64, "band_gap_eV": 2.65, "gap_is_direct": false, "least_direct_gap_eV": 2.68, "density_g_per_cm3": 4.21, "volume_Å3_per_atom": 37.74, "magnetic_order": "ferromagnetic", "kind_of_order_is_decided_in_this_method": false, "net_moment_μB_per_formula_unit": 4.0, "band_gap_with_spin_orbit_eV": 2.57, "dimensions_of_bonding": 3, "is_polar": false, "nearest_neighbours_Å": {"Np–Br": 2.9, "Ga–Br": 3.07, "Rb–Br": 3.45}, "neighbours": {"Rb": "8 Br at 3.45 to 3.98 Å [1 more Br at 4.60 Å]", "Ga": "6 Br (2 at 3.07, 2 at 3.11 and 2 at 3.13 Å) [GaBr₆ octahedron]", "Np": "6 Br (2 at 2.90 and 4 at 2.91 Å) [NpBr₆ octahedron]", "Br1": "1 Np at 2.91 Å, 1 Ga at 3.13 Å and 3 Rb (1 at 3.47, 1 at 3.64 and 1 at 3.94 Å)", "Br2": "1 Np at 2.91 Å, 1 Ga at 3.11 Å and 3 Rb (1 at 3.51, 1 at 3.70 and 1 at 3.98 Å)", "Br3": "1 Np at 2.90 Å, 1 Ga at 3.07 Å and 2 Rb at 3.45 Å"}, "lowest_mixture_of_other_formulas": [{"formula": "Rb2NpBr5", "space_group": "Pnma", "share_of_atoms": 0.6, "formation_energy_eV_per_atom": -2.038, "structure_is_by_analogy": true}, {"formula": "RbGaBr3", "space_group": "P2_1/c", "share_of_atoms": 0.25, "formation_energy_eV_per_atom": -1.408, "structure_is_from": "Alexandria"}, {"formula": "NpBr3", "space_group": "P6_3/m", "share_of_atoms": 0.1, "formation_energy_eV_per_atom": -1.975, "structure_is_from": "the Materials Project"}, {"formula": "Ga", "share_of_atoms": 0.05}], "energy_above_that_mixture_meV_per_atom": 64}, "notes_on_the_results": {"notes": ["Through its 6 Br, Ga shares corners with 6 Np. Through its 6 Br, Np shares corners with 6 Ga. That count leaves out Rb.", "The formation energy is relative to bcc Rb, α-Ga, Np's fitted energy and solid Br₂.", "The magnetic order is undecided, since the lowest states are too close to rank with confidence. The spins lie 7.8 Å or more apart and hardly couple, so they would be paramagnetic at all but the lowest temperatures.", "Occupations of the f shells' natural orbitals, out of 1 for each spin, with U = 1 eV on Np: Np, majority 1.00 × 4, 0.04 × 2, 0.01 and minority 0.04 × 2, 0.03, 0.01 × 3, 0.00. These 5f orbitals are found without spin–orbit coupling, which would mix them, so the real states are combinations of them.", "The electrons with a U may settle in several states, and this is the lowest that a search found in this cell.", "The band gap is indirect, from the zone-boundary point k = (0, 0.5, 0.5) to Γ. Both edges of the gap belong to the majority spin. The least direct gap within one spin lies at the zone-boundary point k = (0, 0.5, 0.5). Here k is in the reciprocal axes of the conventional cell."]}, "run_times": {"relaxation_and_ground_state": ["The learned potential PET-OMat, first guess at the structure, which DFT may not use (20 atoms): 7 s on 4 vCPUs (AMD EPYC).", "r²SCAN+U single point, 7 runs (spin-polarised): from 15 s (40 atoms, 9 k-points, light settings) to 95 s (20 atoms, 18 k-points) on 16 vCPUs, summing to 5.3 min.", "r²SCAN+U single point, 4 runs (20 atoms, 8 k-points, spin-polarised, light settings): 53 to 93 s each on 4 vCPUs (Intel Xeon), summing to 4.5 min.", "r²SCAN+U search for the lowest filling of the orbitals, 2 runs (20 atoms, 4 k-points, spin-polarised, light settings): 97 s to 3.8 min each on 4 vCPUs (Intel Xeon).", "r²SCAN+U relaxation, 5 runs (spin-polarised): from 4.8 min (20 atoms, 60 k-points, 2 steps) to 33 min (40 atoms, 36 k-points, 2 steps) on 16 vCPUs (Intel Xeon), summing to 59 min.", "r²SCAN+U single point with band energies, 3 runs (20 atoms, spin-polarised): from 28 s (8 k-points, bands at 13 k-points) to 3.0 min (72 k-points, bands at 56 k-points) on 16 vCPUs (Intel Xeon), summing to 6.3 min.", "r²SCAN+U+SOC single point with band energies (20 atoms, 8 k-points, bands at 13 k-points): 2.5 min on 16 vCPUs (AMD EPYC).", "Together these used 20 vCPU-hours."]}}